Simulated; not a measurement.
{"formula": "HoIn3", "space_group": "Pm-3m", "property": "electric field gradients and quadrupole couplings", "method": {"name": "r²SCAN", "program": "our DFT code", "known_error": "In our tests on 74 crystals, 83 quadrupole couplings of various elements lay typically 10% from the measured ones, and within 25% four times in five, though small ones can be far off."}, "notes": ["The gradients are for atoms at rest. Vzz is the tensor's principal value of largest size. A coupling is the size of eQVzz/h, for the isotope's tabulated quadrupole moment Q (Stone, IAEA, INDC(NDS)-0833, 2021).", "Spin–orbit coupling is left out, which can move the gradients at and beside In. In our tests it moved some heavy elements' by next to nothing, and Bi's in Bi₂Se₃ by over half.", "In our tests on five metals of lanthanides with 4f in the core, each relaxed in both codes, our DFT code's and VASP's gradients at atoms other than the lanthanide and Pt differed by up to a quarter, and small ones and their asymmetries by more.", "Any hyperfine field from the 4f moments of Ho is left out.", "The remaining notes are on the crystal's structure and ground state.", "Ho is calculated as trivalent, with its 4f electrons held in the core, so their moment and levels are left out. Its PAW file is pslibrary's, regenerated with an added f projector that was set by agreement with VASP."], "caution": "The crystal's structure or ground state is in some doubt; see the notes after the results.", "structure": {"cell": {"a": 4.589}, "sites": [["Ho", "1a", 0, 0, 0], ["In", "3c", 0, 0.5, 0.5]], "relaxed_in": "r²SCAN", "starting_structure": "a measured one from the Crystallography Open Database"}, "values": {"sites": {"Ho": {"Vzz_1e21_V_per_m2": 0.0}, "In": {"Vzz_1e21_V_per_m2": 12.1, "asymmetry": 0.0, "Vzz_axis": "along ⟨100⟩", "isotope": "115In", "quadrupole_coupling_size_MHz": 225, "highest_NQR_line_MHz": 37.5}}}, "ground_state": {"method": "r²SCAN", "program": "our DFT code", "energy_above_hull_meV_per_atom": 0, "magnetic_order_without_4f_moments": "none"}, "notes_on_the_results": {"notes": ["Among the atoms of In, Vzz lies along 3 different directions.", "By Löwdin's projections, In's p orbital along the axis of Vzz holds 0.56 electrons, and the two across it 0.73 each on average. These counts move charge from anions to cations, so they compare only between sites with like neighbours, and to about 0.03 electron. In our tests an imbalance of under 0.2 electron followed the gradient poorly.", "The remaining notes are on the crystal's structure and ground state.", "Learned potentials relaxed some other structures of this formula and put them higher, and DFT didn't calculate them, so one may still be lower."]}, "run_times": {"this_property": ["Our DFT code, r²SCAN single point with electric field gradients, 2 runs (4 atoms): 10 s (4,394 k-points) and 16 s (9,826 k-points) on 4 vCPUs (AMD EPYC).", "Our DFT code, r²SCAN single point (4 atoms, 2,000 k-points): 9 s on 4 vCPUs (AMD EPYC).", "Together these used 2.3 vCPU-minutes."]}}